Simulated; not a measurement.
{"formula": "SrCr2As2", "space_group": "I4/mmm", "property": "orbital make-up of the electronic states", "method": {"name": "r²SCAN, with Löwdin's projections of the states", "program": "our DFT code", "known_error": "In our tests on 61 crystals, our DFT code and VASP agreed within 0.05 eV on a centre and 1 point on a share nine times in ten, but another choice of orbitals often changes a share by 10 to 60% of itself, and typically moves a centre by 0.1 eV, or by 0.3 for an early metal's d and 0.7 for a metal's p."}, "notes": ["Our DFT code projects the states on free atoms' orbitals, made orthogonal by Löwdin's method, and our own script averages over energy, so counts and shares are approximate.", "A shell's centre is the mean energy of the middle 80% of its filled states, over all its element's atoms, and its marks are the means around their 10% and 90% points. Its count includes its share of the bonds, so a formally empty shell has one too.", "Energies are from the Fermi level, and states are counted down to −17 eV. A shell may have gaps between its marks, so its centre is a mean and needn't be a level. Weight in a distant band can pull a mark far out, and the centre too.", "Densities of states are of both spins, and are converged to about 5%, except beside narrow peaks and in dips. Those at the Fermi level are averaged over about 0.1 eV, so beside a steep edge they take in its tail.", "The rest of the states lies in shells that aren't named, such as most elements' outer s, or in no orbital, as between the atoms. Most metals' empty p shells aren't projected on, so their neighbours' counts and shares take in part of that weight.", "The empty d shell of Sr is projected on for the shares, and not for the counts.", "The d shell of Sr is wide enough to take in part of the neighbours' states, so its weight at the Fermi level can be too high.", "The remaining notes are on the crystal's structure and ground state.", "r²SCAN can give a metal moments that are too large, or that the real one lacks, and can choose the wrong order.", "r²SCAN's large moments on Cr made several metals' volumes over 5% too large in our tests."], "values": {"filled_shells": {"Cr 3d": {"electrons_per_atom": 5.0, "centre_eV": -1.93, "lower_mark_eV": -4.0, "upper_mark_eV": -0.5}, "As 4s": {"electrons_per_atom": 1.7, "centre_eV": -11.2, "lower_mark_eV": -11.8, "upper_mark_eV": -7.4}, "As 4p": {"electrons_per_atom": 4.2, "centre_eV": -3.21, "lower_mark_eV": -4.8, "upper_mark_eV": -1.0}}, "states_at_the_fermi_level_per_eV_per_atom": 0.51, "mean_states_per_eV_per_atom_in_ranges_from_the_fermi_level": {"−1.5 to 0 eV": 0.81, "−0.3 to 0 eV": 0.56, "0 to 0.3 eV": 0.45, "0 to 1.5 eV": 0.34}, "shares_at_the_fermi_level_percent": {"Cr 3d": 63, "As 4p": 26, "Sr 4d": 5, "As 4s": 2, "the rest": 4}, "states_at_the_fermi_level_per_eV_per_atom_of_its_element": {"Sr 4d": 0.13, "Cr 3d": 0.8, "As 4s": 0.026, "As 4p": 0.33}}, "structure": {"cell": {"a": 4.092, "c": 12.479}, "sites": [["Sr", "2a", 0, 0, 0], ["Cr", "4d", 0, 0.5, 0.25], ["As", "4e", 0, 0, 0.3677]], "relaxed_in": "r²SCAN", "starting_structure": "a calculated one from the Materials Project"}, "ground_state": {"method": "r²SCAN", "program": "our DFT code", "energy_above_hull_meV_per_atom": 0, "magnetic_order": "antiferromagnetic"}, "notes_on_the_results": {"notes": ["Within 1.5 eV of the Fermi level the density of states, per eV and atom and averaged over about 0.1 eV, is highest (1.45) at −1.45 eV. It stays above half of that from −1.83 to −0.63 eV. Within 1.5 eV of the Fermi level it is lowest (0.043) at +1.15 eV."]}, "run_times": {"this_property": ["Our DFT code, r²SCAN single point with density of states, 2 runs (10 atoms, 243 k-points, 1,536-point k-mesh for the density of states, spin-polarised): 22 to 32 s each on 16 vCPUs (AMD EPYC).", "Of these, the runs added for the analysis of the shells used 8.5 vCPU-minutes.", "Of these, the runs added for the analysis of the Fermi level used 5.9 vCPU-minutes."]}}